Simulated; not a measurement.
{"formula": "Sr2SiO4", "space_group": "P2_1/m", "property": "relaxed structure and formation energy", "method": {"name": "r²SCAN", "program": "dft", "known_error": "On oxides and halides in our tests, it missed measured formation enthalpies by 0.07 eV per atom and volumes by 1% on average. Its competing phases and elements may have used any of our builds. Put on one zero, their energies agreed within 0.13 meV per atom in nine of ten, but about one magnetic run in fifty ended in another state."}, "notes": ["A learned potential took the relaxation's first steps, and DFT finished it. No distortion of lower symmetry was looked for, except any that an order of spins or orbitals brings, so the crystal may be unstable against one.", "The hull is built from a list of measured and predicted phases of these elements, in the same method. Most of those were relaxed by a learned potential and then loosely by DFT, which in a few left the potential's cell as it was.", "A label such as Sr1 counts that element's sites, in the structure's order.", "The formation energy is relative to fcc Sr (ferromagnetic in r²SCAN, unlike the real metal; the moments lower that metal by about 8 meV per Sr atom), diamond Si and O₂ molecules.", "The gap in r²SCAN is typically 20 to 30% too narrow, by our tests."], "values": {"formation_energy_eV_per_atom": -3.2, "energy_above_hull_meV_per_atom": 97, "cohesive_energy_eV_per_atom": 6.0, "band_gap_eV": 4.99, "gap_is_direct": false, "least_direct_gap_eV": 5.3, "density_g_per_cm3": 4.43, "volume_Å3_per_atom": 14.3, "magnetic_order": "none", "dimensions_of_bonding": 3, "is_polar": false, "nearest_neighbours_Å": {"Si–O": 1.62, "Sr–O": 2.46}, "neighbours": {"Sr1": "8 O at 2.53 to 3.05 Å", "Sr2": "9 O at 2.46 to 2.92 Å", "Si": "4 O (1 at 1.62, 2 at 1.63 and 1 at 1.68 Å) [SiO₄ tetrahedron, angles 105 to 116°]", "O1": "1 Si at 1.68 Å and 5 Sr at 2.51 to 2.92 Å", "O2": "1 Si at 1.62 Å and 4 Sr (1 at 2.46, 1 at 2.53 and 2 at 3.05 Å)", "O3": "1 Si at 1.63 Å and 4 Sr at 2.53 to 2.80 Å"}, "shortest_distances_of_other_pairs_Å": {"Sr–Si": 2.96, "Sr–Sr": 3.31}, "lowest_mixture_of_other_formulas": [{"formula": "Sr3SiO5", "space_group": "P4/ncc", "share_of_atoms": 0.643, "formation_energy_eV_per_atom": -3.219, "structure_is_from": "the Materials Project"}, {"formula": "SrSiO3", "space_group": "C2/c", "share_of_atoms": 0.357, "formation_energy_eV_per_atom": -3.271, "structure_is_from": "the Materials Project"}], "energy_above_that_mixture_meV_per_atom": 38}, "measured": ["Measured on Sr2SiO4 (orthorhombic, Pnma): density 4.5 g/cm³ (298 K).", "Measured on Sr2SiO4 (phase not stated): density 4.5 g/cm³.", "Measured on Sr2SiO4 (orthorhombic, Pnma): formation enthalpy -2305 kJ/mol, or -3.413 eV/atom (298 K).", "Measured on Sr2SiO4 (phase not stated): formation enthalpy -2304.5 kJ/mol (298 K).", "Measured on Sr2SiO4 (phase not stated): formation enthalpy -2302.9 kJ/mol (298 K)."], "structure": {"cell": {"a": 5.193, "b": 5.738, "c": 6.986, "beta": 105.86}, "sites": [["Sr", "2e", 0.1115, 0.25, 0.1089], ["Sr", "2e", 0.7939, 0.25, 0.502], ["Si", "2e", 0.3655, 0.25, 0.7322], ["O", "2e", 0.3041, 0.25, 0.4838], ["O", "2e", 0.687, 0.25, 0.8239], ["O", "4f", 0.2063, 0.0237, 0.784]], "relaxed_in": "r²SCAN", "before_relaxation": {"source": "a calculated one from the Alexandria database", "space_group": "P2_1/m", "cell": {"a": 5.286, "b": 5.92, "c": 6.978, "beta": 105.51}, "sites": [["Sr", "2e", 0.0922, 0.25, 0.1068], ["Sr", "2e", 0.7888, 0.25, 0.5026], ["Si", "2e", 0.3566, 0.25, 0.7281], ["O", "2e", 0.303, 0.25, 0.4786], ["O", "2e", 0.6738, 0.25, 0.8245], ["O", "4f", 0.1947, 0.0289, 0.7793]]}}, "notes_on_the_results": {"notes": ["Through its 8 O, Sr1 shares faces with 6 Sr, an edge with 1 Si, and corners with 5 Sr and 6 Si. Through its 9 O, Sr2 shares faces with 6 Sr and 1 Si, edges with 2 Sr and 3 Si, and corners with 7 Sr. Through its 4 O, Si shares a face with 1 Sr, edges with 4 Sr, and corners with 6 Sr.", "The crystal lies 97 meV per atom above another structure of this formula, one from the Materials Project in space group P2_1/c. That structure has a formation energy of −3.296 eV per atom and 14.0 Å³ per atom, and is listed with 28 atoms in its primitive cell. On its own mesh of k-points, that structure's gap is 5.4 eV in r²SCAN. The Materials Project or the COD lists a sample in that space group.", "No moments survive from a start with parallel spins.", "The band gap is indirect, from the zone-boundary point k = (0.5, 0, 0) to Γ. The least direct gap lies at Γ. Here k is in the reciprocal axes of the conventional cell."]}, "run_times": {"relaxation_and_ground_state": ["The learned potential PET-MAD, first guess at the structure, which DFT may not use (14 atoms): 14 s on 4 vCPUs (AMD EPYC).", "r²SCAN single point, 2 runs (14 atoms): 12 s (48 k-points, spin-polarised) and 15 s (200 k-points) on 4 vCPUs (AMD EPYC).", "r²SCAN relaxation (14 atoms, 48 k-points, 5 steps): 7 s on 16 vCPUs (AMD EPYC).", "r²SCAN single point with band energies (14 atoms, 48 k-points, bands at 103 k-points): 10 s on 16 vCPUs (AMD EPYC).", "r²SCAN single point with band energies (14 atoms, 48 k-points, bands at 20 k-points): 10 s on 4 vCPUs (AMD EPYC).", "Together these used 7.9 vCPU-minutes."]}}